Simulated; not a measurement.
{"formula": "Pt8Al2Si", "space_group": "C2/m", "property": "orbital make-up of the electronic states", "method": {"name": "r²SCAN, with Löwdin's projections of the states", "program": "our DFT code", "known_error": "In our tests on 61 crystals, our DFT code and VASP agreed within 0.05 eV on a centre and 1 point on a share nine times in ten, but another choice of orbitals often changes a share by 10 to 60% of itself, and typically moves a centre by 0.1 eV, or by 0.3 for an early metal's d and 0.7 for a metal's p."}, "notes": ["Our DFT code projects the states on free atoms' orbitals, made orthogonal by Löwdin's method, and our own script averages over energy, so counts and shares are approximate.", "A shell's centre is the mean energy of the middle 80% of its filled states, over all its element's atoms, and its marks are the means around their 10% and 90% points. Its count includes its share of the bonds, so a formally empty shell has one too.", "Energies are from the Fermi level, and states are counted down to −12 eV, or −17 for Al 3p and Si 3p. A shell may have gaps between its marks, so its centre is a mean and needn't be a level. Weight in a distant band can pull a mark far out, and the centre too.", "Densities of states are of both spins, and are converged to about 5%, except beside narrow peaks and in dips. Those at the Fermi level are averaged over about 0.1 eV, so beside a steep edge they take in its tail.", "The rest of the states lies in shells that aren't named, such as most elements' outer s, or in no orbital, as between the atoms. Most metals' empty p shells aren't projected on, so their neighbours' counts and shares take in part of that weight.", "These states are calculated without spin–orbit coupling, which would split Pt 5d."], "structure": {"cell": {"a": 16.145, "b": 3.956, "c": 5.442, "beta": 106.44}, "sites": [["Pt", "4i", 0.1061, 0, 0.4179], ["Pt", "4i", 0.1446, 0, 0.9596], ["Pt", "4i", 0.2808, 0, 0.6987], ["Pt", "4i", 0.479, 0, 0.2449], ["Al", "4i", 0.3191, 0, 0.2745], ["Si", "2a", 0, 0, 0]], "relaxed_in": "r²SCAN", "starting_structure": "a calculated one from the Alexandria database"}, "values": {"filled_shells": {"Pt 5d": {"electrons_per_atom": 9.0, "centre_eV": -3.48, "lower_mark_eV": -6.0, "upper_mark_eV": -1.2}, "Al 3p": {"electrons_per_atom": 2.2, "centre_eV": -4.66, "lower_mark_eV": -7.7, "upper_mark_eV": -1.1}, "Si 3p": {"electrons_per_atom": 2.7, "centre_eV": -5.4, "lower_mark_eV": -7.5, "upper_mark_eV": -1.6}}, "states_at_the_fermi_level_per_eV_per_atom": 0.37, "mean_states_per_eV_per_atom_in_ranges_from_the_fermi_level": {"−1.5 to 0 eV": 0.75, "−0.3 to 0 eV": 0.47, "0 to 0.3 eV": 0.34, "0 to 1.5 eV": 0.29}, "shares_at_the_fermi_level_percent": {"Pt 5d": 74, "Al 3p": 8, "Si 3p": 3, "the rest": 15}, "states_at_the_fermi_level_per_eV_per_atom_of_its_element": {"Pt 5d": 0.38, "Al 3p": 0.17, "Si 3p": 0.12}}, "ground_state": {"method": "r²SCAN", "program": "our DFT code", "energy_above_hull_meV_per_atom": 68, "magnetic_order": "none"}, "notes_on_the_results": {"notes": ["Within 1.5 eV of the Fermi level the density of states, per eV and atom and averaged over about 0.1 eV, is highest (1.39) at the lower end of that range. Within 1.5 eV of the Fermi level it is lowest (0.22) at +1.20 eV."]}, "run_times": {"this_property": ["Our DFT code, r²SCAN single point with density of states (11 atoms, 567 k-points, 3,757-point k-mesh for the density of states): 51 s on 16 vCPUs (AMD EPYC)."]}}